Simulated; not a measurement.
{"formula": "Ca2CrN3", "space_group": "P-1", "property": "vacancy", "of": {"defect": "N vacancy", "site": ["N", "2i", 0.3094, 0.9001, 0.4921], "charge": 0}, "method": {"name": "r²SCAN supercell, relaxed in a fixed cell", "program": "dft", "known_error": "In 25 pure metals the vacancy's energy was 0.3 eV from the measured one on average and up to 1.1 eV off, and five vacancies other than O's in compounds with a gap were 0.2 to 1.1 eV too low; no alloy or metallic compound was checked, and of magnetic compounds only two oxides, whose O vacancies were 0.3 and 0.9 eV too high."}, "notes": ["It is in a supercell of 84 atoms that repeats every 10.2 Å.", "In the compound the chemical potential of N is at most its element's, and wherever it is lower, the vacancy costs less by as much.", "Only the neutral defect was calculated, though in a crystal with a gap a charged one may cost less.", "An element's sites are numbered in the order in which the structure lists them."], "structure": {"cell": {"a": 5.528, "b": 5.698, "c": 6.299, "alpha": 72.66, "beta": 67.87, "gamma": 63.8}, "sites": [["Ca", "2i", 0.0882, 0.186, 0.1749], ["Ca", "2i", 0.3435, 0.5523, 0.3011], ["Cr", "2i", 0.3546, 0.0592, 0.6885], ["N", "2i", 0.1083, 0.3659, 0.7455], ["N", "2i", 0.3094, 0.9001, 0.4921], ["N", "2i", 0.406, 0.8289, 0.9248]], "relaxed_in": "r²SCAN", "starting_structure": "a measured one from the Crystallography Open Database"}, "values": {"formation_energy_with_its_atom_put_in_its_element_eV": 2.74, "the_same_with_no_atom_moved_eV": 3.26, "element_as": "N₂ molecules", "change_of_net_moment_muB": 1.0}, "ground_state": {"method": "r²SCAN", "program": "dft", "energy_above_hull_meV_per_atom": 0, "magnetic_order": "none"}, "notes_on_the_results": {"notes": ["Of the sites that DFT relaxed, the cheapest is N2.", "Relaxing moves the nearest atoms: 2 Cr by 0.07 Å outwards on average.", "The crystal's gap in r²SCAN is 1.02 eV, and the vacancy leaves 2.0 electrons in it, about 0.3 eV above the valence band.", "A learned potential (PET-OMat) gave DFT its first guesses, and found no other low minimum by pushing the atoms around this vacancy. Also relaxed: N3, 0.08 eV higher (its largest move is N's 0.16 Å and its highest filled level lies about 0.5 eV above the valence band); N1, 0.28 eV higher (its largest move is N's 0.18 Å and its highest filled level lies about 0.4 eV above the valence band).", "The remaining notes are on the crystal's structure and ground state.", "At its size, the gap in r²SCAN is typically 20 to 40% too narrow, by our tests, and can be under half the real one."]}, "run_times": {"this_property": ["The learned potential PET-OMat, relaxations of a supercell with a vacancy (83 atoms, 3 defect positions): 80 s on 16 vCPUs (AMD EPYC).", "r²SCAN relaxation in a fixed cell, 7 runs (8 k-points): from 35 s (83 atoms, 8 steps) to 2.1 min (83 atoms, spin-polarised, 8 steps) on 16 vCPUs (AMD EPYC), summing to 7.9 min.", "r²SCAN single point, 12 runs (83 atoms, spin-polarised): from 54 s (8 k-points) to 2.2 min (18 k-points) on 16 vCPUs (AMD EPYC), summing to 15 min.", "r²SCAN single point, 2 runs (12 atoms): 13 s (56 k-points) and 20 s (126 k-points) on 4 vCPUs (AMD EPYC).", "Together these used 6.4 vCPU-hours.", "Its runs, timed or not, include those on the perfect crystal, but not any shared ones behind its element's energy."]}}